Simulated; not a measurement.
{"material": "amorphous SiO₂/largely crystalline HfO₂ with an oxide layer of 50% V and 50% W", "family": "dipole layers between amorphous silica and largely crystalline hafnia", "design": {"dopant": "V", "codopant": "W", "share": 50}, "added_cations_1e14_per_cm2": {"V": 3.63, "W": 3.63}, "method": "Learned potentials made this structure. NEP89 quenched the two films, and PET-MAD relaxed them, and then, with every mass set to 25 u, melted the middle of the stack at 5000 K, held it at 3200 K for 4.5 ps, cooled it to 1400 K in 9 ps and then to 100 K, and relaxed it. r²SCAN at 500 eV (PAW, Γ point, dipole correction) then relaxed it for up to 12 steps, towards 0.12 eV/Å. Atoms tagged 0 stayed where the potentials put them, and those tagged 2 moved as one body. The undoped stacks' and crystalline oxides' values were calculated beforehand in the DFT code, with the same PAW files. A threshold shift is the vacuum step of a blank, which is the same stack with a layer of HfO₂, less this stack's. Each film's order is measured by the strongest Bragg peak of its outermost 12 cations, which is 1 in a perfect crystal. With only that many atoms, even a glass has a sizeable peak by chance. They are mostly atoms that are held during the melt, so either film can be less ordered nearer the layer. A cell counts only if a chain of bonds to oxygen joins the silica to the hafnia. By our own rule, a bond is within 1.25 times the sum of two covalent radii, or 3.1 Å for Ag, Cd, Hg, Tl, Pb, Bi and Po. This test wasn't applied to the blank's cells, or to those of the check against measurements.", "check_against_measurements": "This method missed its check: for six elements, differences between mean shifts were 0.32 V off, where 0.25 was allowed and predicting no change gives 0.44. That supports a large change's direction, and not its size. The other quantities are unchecked. No measured shift was compared for V. No measured shift was compared for W.", "limits": "There is no silicon channel, gate metal or fixed charge, and the layer was put at the interface by hand. The potentials have no explicit long-range electrostatics. PET-MAD's energies favour large dipoles more than r²SCAN's do, so it probably exaggerates differences between layers. The slab's free faces can set its gap. The melt's height is fixed by an assumed volume for each oxide, which the added thickness mostly repeats.", "zero_of_the_shifts": "The blank only adds HfO₂ to HfO₂, which should shift nothing, yet its vacuum step lies 0.26 ± 0.05 V from that of the stack with no layer, for an unknown cause. So the zero of these shifts is unsure by about that much, and those from the blank were mostly more negative than the measured ones. This layer's mean shift is negative from the blank and positive from the stack with no layer, so the calculation doesn't show which way it moves a threshold.", "threshold_shift_of_all_cells_V": {"mean": -0.227, "standard_error": 0.069, "cells": 107, "mean_from_the_stack_with_no_layer": 0.031}, "r2SCAN": {"vacuum_step_hafnia_less_silica_eV": -1.702, "slab_gap_eV": 2.603, "highest_filled_state_shares": {"O": 0.95, "Si": 0.0, "Hf": 0.04, "W": 0.0, "V": 0.01}, "lowest_empty_state_shares": {"O": 0.36, "Si": 0.01, "Hf": 0.03, "W": 0.52, "V": 0.08}, "threshold_shift_V": -0.16, "largest_force_left_eV_per_angstrom": 0.076, "dopants": {"V": {"effective_coordination_number": 3.89, "oxygen_bond_angstrom": 1.71, "share_of_its_oxygens_on_Si": 0.12, "share_of_its_oxygens_on_Hf": 0.69}, "W": {"effective_coordination_number": 4.73, "oxygen_bond_angstrom": 1.851, "share_of_its_oxygens_on_Si": 0.11, "share_of_its_oxygens_on_Hf": 0.56}}, "strongest_Bragg_peak_of_the_outermost": {"Hf": 1.0, "Si": 0.53}, "fewest_bonds_to_cut_to_part_the_films": 4, "Si_O_Si_bridges": 46, "oxygens_on_one_Si": 4, "O_O_bonds": 0}, "structure_from_the_learned_potentials": {"cell_angstrom": [10.5, 10.5, 30.0], "elements": "O O O O Si O Si O O O O O Si O O Si Si Si O Si Si O O O Si O Si O O Si O O O Si O O O O O Si Si O O Si O O O O O Si Si O O O O O O Si Si O Si O O O Si Si O O Si O O Si O Hf Hf O O O O O O O O O O O O Hf O O Hf Hf O O O Hf Hf O O Hf O Hf Hf O Hf Hf Hf Hf O O Hf O Hf O O O O O O O O O O Hf O O O O Hf Hf Hf Hf O O O O Hf O Hf O O Hf O O O W O O O O V O W V W O O O O O O O O W O O O O O O V V O O", "tags": "010011110010000101000110111100010010000011101100100010111111000110101101212112222211122112221222111211121121112222121111211121222112122222212111111111111111111111111111111111", "positions_angstrom": [[7.958, 3.794, 7.484], [5.936, 8.432, 9.916], [5.118, 6.359, 5.184], [9.864, 5.05, 5.934], [2.955, 9.613, 9.425], [0.954, 2.762, 9.711], [3.474, 4.969, 10.482], [7.229, 10.1, 11.986], [9.252, 0.925, 7.636], [0.346, 1.408, 5.503], [4.551, 4.121, 11.411], [6.62, 9.999, 7.498], [1.799, 3.466, 8.447], [5.679, 4.941, 7.273], [5.818, 0.955, 5.325], [0.709, 6.349, 11.537], [1.825, 1.175, 6.18], [8.105, 9.008, 12.835], [1.164, 7.209, 6.391], [4.845, 2.131, 5.876], [5.746, 4.946, 5.64], [6.371, 3.742, 9.538], [6.492, 2.284, 11.645], [1.703, 10.051, 6.186], [0.985, 1.245, 10.334], [5.216, 7.786, 12.359], [8.318, 6.08, 11.476], [7.145, 4.964, 11.734], [5.318, 7.782, 7.514], [0.31, 5.913, 6.965], [3.46, 8.271, 5.839], [0.884, 1.139, 11.949], [8.858, 8.914, 8.665], [5.643, 9.071, 8.447], [3.334, 8.648, 10.681], [2.117, 8.838, 8.265], [7.311, 4.863, 5.176], [4.976, 3.59, 5.124], [1.847, 2.175, 7.468], [2.095, 8.552, 6.666], [9.427, 7.462, 9.269], [7.126, 8.735, 14.115], [7.822, 0.791, 9.825], [9.296, 1.217, 6.006], [9.822, 5.474, 11.754], [3.162, 4.038, 9.169], [4.357, 10.012, 8.765], [9.771, 6.56, 7.991], [8.217, 6.614, 9.948], [6.4, 3.652, 7.957], [5.002, 7.804, 5.914], [8.697, 2.614, 5.43], [0.206, 7.427, 10.345], [8.28, 0.032, 5.457], [10.329, 0.234, 9.831], [8.882, 1.599, 12.258], [4.343, 6.324, 10.214], [8.996, 0.048, 8.955], [7.58, 1.089, 11.42], [2.863, 6.036, 15.235], [6.719, 10.214, 5.861], [3.318, 1.574, 5.602], [5.481, 2.404, 7.386], [0.143, 1.227, 14.377], [10.129, 0.769, 12.912], [8.514, 4.124, 5.988], [2.352, 0.51, 9.906], [6.064, 8.851, 5.236], [6.135, 3.797, 11.127], [8.246, 7.484, 12.308], [1.253, 4.799, 7.698], [4.717, 7.784, 10.81], [6.158, 2.447, 23.052], [9.335, 9.304, 20.64], [7.622, 2.444, 24.445], [5.942, 9.349, 18.581], [7.531, 3.988, 20.896], [0.904, 5.947, 23.055], [0.905, 9.451, 23.052], [0.907, 2.45, 23.062], [8.88, 9.46, 22.854], [3.669, 7.701, 24.811], [8.501, 5.903, 18.896], [1.169, 8.016, 15.767], [3.828, 7.654, 17.336], [6.475, 4.192, 24.874], [3.632, 9.461, 22.856], [2.71, 9.278, 20.896], [2.268, 0.794, 21.021], [3.667, 4.199, 24.822], [5.045, 7.695, 23.345], [7.627, 5.944, 24.444], [4.679, 4.094, 21.209], [1.23, 7.7, 24.864], [8.883, 2.448, 22.863], [5.039, 0.697, 23.344], [7.417, 2.985, 16.776], [4.679, 8.048, 21.158], [4.221, 5.432, 18.79], [10.289, 0.7, 23.347], [4.872, 0.523, 21.253], [4.474, 5.652, 16.802], [6.162, 9.52, 20.583], [6.48, 7.695, 24.87], [0.885, 0.967, 19.479], [3.706, 2.244, 20.699], [7.627, 9.448, 24.441], [5.973, 4.073, 19.374], [7.626, 0.363, 20.602], [2.335, 2.423, 19.085], [2.377, 5.947, 24.441], [6.154, 9.446, 23.055], [2.376, 2.448, 24.449], [8.915, 4.199, 24.818], [0.638, 7.133, 18.681], [1.223, 0.697, 24.873], [6.256, 1.726, 15.618], [9.053, 9.287, 18.728], [5.299, 6.727, 14.958], [10.052, 0.716, 21.227], [8.914, 0.696, 24.819], [10.084, 7.41, 21.16], [4.908, 10.363, 13.746], [8.063, 6.037, 20.851], [6.472, 0.697, 24.87], [10.021, 2.357, 19.347], [3.665, 0.7, 24.818], [1.226, 4.201, 24.876], [10.292, 7.7, 23.342], [8.512, 2.218, 20.538], [10.447, 8.632, 17.497], [10.291, 4.196, 23.35], [6.121, 5.987, 20.297], [8.882, 5.95, 22.858], [8.919, 7.701, 24.811], [3.634, 5.945, 22.858], [2.376, 9.452, 24.439], [3.632, 2.452, 22.863], [5.039, 4.193, 23.349], [5.787, 4.119, 17.213], [6.156, 5.943, 23.059], [4.029, 6.062, 20.671], [2.257, 7.273, 20.695], [0.782, 0.114, 17.562], [7.566, 8.12, 20.924], [0.848, 5.921, 20.062], [6.438, 6.611, 17.224], [3.756, 0.369, 16.698], [7.507, 2.766, 18.711], [1.151, 6.995, 12.971], [10.309, 0.846, 16.091], [2.245, 4.881, 20.613], [4.447, 9.291, 17.578], [8.06, 6.185, 17.241], [5.296, 8.303, 14.187], [0.951, 2.533, 16.716], [3.4, 9.685, 19.054], [8.311, 4.702, 16.339], [9.576, 9.706, 13.003], [0.868, 4.747, 18.499], [5.386, 9.203, 15.926], [9.055, 7.382, 16.628], [10.087, 4.878, 20.928], [4.69, 0.966, 15.147], [5.015, 2.365, 19.319], [3.374, 8.387, 14.201], [8.953, 1.707, 16.522], [0.869, 9.442, 19.992], [2.006, 5.435, 11.069], [9.673, 9.846, 15.881], [1.808, 3.5, 17.724], [2.038, 7.297, 14.546], [3.1, 4.093, 16.838], [3.726, 2.222, 14.547]]}, "structure_after_r2SCAN": {"cell_angstrom": [10.5, 10.5, 30.0], "elements": "O O O O Si O Si O O O O O Si O O Si Si Si O Si Si O O O Si O Si O O Si O O O Si O O O O O Si Si O O Si O O O O O Si Si O O O O O O Si Si O Si O O O Si Si O O Si O O Si O Hf Hf O O O O O O O O O O O O Hf O O Hf Hf O O O Hf Hf O O Hf O Hf Hf O Hf Hf Hf Hf O O Hf O Hf O O O O O O O O O O Hf O O O O Hf Hf Hf Hf O O O O Hf O Hf O O Hf O O O W O O O O V O W V W O O O O O O O O W O O O O O O V V O O", "tags": "010011110010000101000110111100010010000011101100100010111111000110101101212112222211122112221222111211121121112222121111211121222112122222212111111111111111111111111111111111", "positions_angstrom": [[7.958, 3.794, 7.484], [5.9, 8.417, 9.919], [5.118, 6.359, 5.184], [9.864, 5.05, 5.934], [2.941, 9.634, 9.414], [0.934, 2.763, 9.705], [3.418, 4.984, 10.49], [7.088, 10.095, 11.957], [9.252, 0.925, 7.636], [0.346, 1.408, 5.503], [4.495, 4.141, 11.418], [6.62, 9.999, 7.498], [1.799, 3.466, 8.447], [5.679, 4.941, 7.273], [5.818, 0.955, 5.325], [0.622, 6.349, 11.492], [1.825, 1.175, 6.18], [7.936, 8.99, 12.818], [1.164, 7.209, 6.391], [4.845, 2.131, 5.876], [5.746, 4.946, 5.64], [6.339, 3.744, 9.534], [6.394, 2.265, 11.609], [1.703, 10.051, 6.186], [0.948, 1.245, 10.331], [5.062, 7.763, 12.345], [8.237, 6.076, 11.458], [7.082, 4.946, 11.724], [5.318, 7.782, 7.514], [0.31, 5.913, 6.965], [3.46, 8.271, 5.839], [0.816, 1.096, 11.944], [8.858, 8.914, 8.665], [5.643, 9.071, 8.447], [3.285, 8.666, 10.665], [2.117, 8.838, 8.265], [7.311, 4.863, 5.176], [4.976, 3.59, 5.124], [1.847, 2.175, 7.468], [2.095, 8.552, 6.666], [9.387, 7.457, 9.254], [6.907, 8.74, 14.08], [7.747, 0.75, 9.784], [9.296, 1.217, 6.006], [9.744, 5.471, 11.713], [3.144, 4.038, 9.182], [4.357, 10.012, 8.765], [9.771, 6.56, 7.991], [8.167, 6.622, 9.929], [6.4, 3.652, 7.957], [5.002, 7.804, 5.914], [8.697, 2.614, 5.43], [0.16, 7.432, 10.315], [8.28, 0.032, 5.457], [10.282, 0.246, 9.832], [8.79, 1.576, 12.164], [4.276, 6.33, 10.176], [8.962, 0.044, 8.945], [7.469, 1.064, 11.368], [2.44, 6.111, 15.15], [6.719, 10.214, 5.861], [3.318, 1.574, 5.602], [5.481, 2.404, 7.386], [-0.067, 1.187, 14.322], [10.006, 0.725, 12.832], [8.514, 4.124, 5.988], [2.318, 0.525, 9.882], [6.064, 8.851, 5.236], [6.069, 3.791, 11.114], [8.099, 7.46, 12.312], [1.253, 4.799, 7.698], [4.65, 7.785, 10.777], [5.44, 2.486, 22.885], [8.672, 9.344, 20.444], [6.905, 2.484, 24.278], [5.368, 9.492, 18.427], [6.885, 4.018, 20.701], [0.187, 5.987, 22.888], [0.187, 9.491, 22.885], [0.19, 2.49, 22.894], [8.163, 9.5, 22.687], [2.951, 7.74, 24.644], [7.994, 5.949, 18.772], [0.754, 8.17, 15.662], [3.359, 7.741, 17.138], [5.757, 4.232, 24.707], [2.914, 9.501, 22.688], [2.054, 9.321, 20.71], [1.608, 0.835, 20.85], [2.949, 4.238, 24.654], [4.327, 7.735, 23.178], [6.91, 5.984, 24.276], [4.012, 4.134, 21.04], [0.512, 7.739, 24.697], [8.165, 2.488, 22.695], [4.321, 0.737, 23.177], [6.832, 3.006, 16.609], [4.014, 8.082, 20.995], [3.579, 5.487, 18.613], [9.571, 0.74, 23.18], [4.182, 0.557, 21.088], [3.934, 5.693, 16.657], [5.498, 9.562, 20.438], [5.762, 7.735, 24.703], [0.223, 1.035, 19.327], [3.036, 2.292, 20.526], [6.91, 9.488, 24.274], [5.331, 4.088, 19.198], [6.963, 0.39, 20.446], [1.683, 2.475, 18.919], [1.659, 5.987, 24.274], [5.437, 9.486, 22.888], [1.658, 2.488, 24.282], [8.197, 4.239, 24.651], [0.01, 7.2, 18.524], [0.505, 0.737, 24.706], [5.625, 1.818, 15.437], [8.452, 9.369, 18.53], [4.962, 6.791, 14.901], [9.379, 0.756, 21.056], [8.196, 0.736, 24.652], [9.407, 7.453, 20.999], [4.641, 10.344, 13.516], [7.41, 6.081, 20.68], [5.754, 0.737, 24.703], [9.359, 2.41, 19.179], [2.948, 0.74, 24.65], [0.509, 4.241, 24.709], [9.574, 7.74, 23.175], [7.848, 2.244, 20.364], [9.855, 8.686, 17.307], [9.573, 4.236, 23.183], [5.482, 6.009, 20.117], [8.164, 5.99, 22.691], [8.202, 7.741, 24.644], [2.917, 5.984, 22.691], [1.658, 9.491, 24.272], [2.914, 2.492, 22.696], [4.322, 4.233, 23.182], [5.204, 4.153, 17.051], [5.438, 5.983, 22.892], [3.377, 6.093, 20.496], [1.603, 7.308, 20.515], [0.176, 0.193, 17.409], [6.907, 8.16, 20.721], [0.191, 5.958, 19.885], [5.902, 6.625, 17.199], [3.151, 0.349, 16.41], [6.861, 2.741, 18.532], [0.956, 7.086, 12.899], [9.773, 0.903, 15.936], [1.591, 4.917, 20.44], [3.888, 9.39, 17.412], [7.52, 6.213, 17.118], [5.064, 8.367, 14.139], [0.325, 2.625, 16.575], [2.799, 9.72, 18.867], [7.716, 4.743, 16.209], [9.425, 9.674, 12.932], [0.243, 4.803, 18.333], [5.011, 9.346, 15.814], [8.508, 7.41, 16.459], [9.453, 4.909, 20.795], [4.168, 0.919, 14.888], [4.353, 2.394, 19.15], [3.083, 8.456, 14.149], [8.385, 1.834, 16.125], [0.228, 9.496, 19.818], [1.948, 5.453, 11.078], [9.099, 9.913, 15.698], [1.216, 3.577, 17.553], [1.712, 7.446, 14.484], [2.54, 4.111, 16.678], [3.167, 2.088, 14.183]]}, "notes_on_the_results": {"note": "This is one small cell. Its step scatters from cell to cell by 0.6 to 1.2 V, depending on the layer, so only the mean of many is a prediction. A state's shares are as the DFT code divides it among the atoms, and another division would give other shares. In 26 of the 107 cells in the mean, cutting 3 bonds or fewer would part the two films. The other 81 have a mean shift of −0.27 ± 0.08 V."}, "run_times": ["melt and quench of 2 cells with the learned potential PET-MAD, 64 runs (174 atoms): 2,150 to 5,982 s each on 4 vCPUs (AMD EPYC, Intel Xeon).", "r²SCAN relaxation, 128 runs (174 atoms): 134 to 1,128 s each on 16 vCPUs (AMD EPYC, Intel Xeon).", "HSE06 single point (174 atoms): 727 s on 16 vCPUs (AMD EPYC)."]}